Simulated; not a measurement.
{"formula": "CoPt12Ga3", "space_group": "P4/mmm", "property": "magnetic ground state among collinear orders", "method": {"name": "r²SCAN", "program": "dft", "known_error": "On metals of V to Ni other than oxides and halides in our tests, it told rightly whether a magnet has a net moment or is an antiferromagnet in 82 of 96, made strong magnets' net moments 14% too large on average, and gave moments to 13 of 22 that have no magnetic order. Its competing phases and elements may have used any of our builds. Put on one zero, their energies agreed within 0.13 meV per atom in nine of ten, but about one magnetic run in fifty ended in another state."}, "notes": ["The moments are spins alone, and a site's is that within a sphere whose radius is about 0.4 of its atom's shortest bond.", "A label such as Pt1 counts that element's sites, in the structure's order.", "The values with spin–orbit coupling rest on a further run, with no atom moved and the spins started along c. All the others leave it out.", "The polarisation is averaged over about 0.1 eV.", "Moments that are too large can reverse the polarisation's sign, as they do in iron.", "r²SCAN puts the magnetic metals Cr, Fe and Co too low in energy beside many of their compounds, so one that has been made can seem unstable, most of all where that element is among its competing phases.", "In our tests r²SCAN made most magnetic metals' net moments too large, a few by over half. A weak moment can be several times too large, and even a large one may not be real."], "caution": "Some of these results are doubtful; see the notes after them.", "structure": {"cell": {"a": 3.897, "c": 15.62}, "sites": [["Co", "1a", 0, 0, 0], ["Pt", "1c", 0.5, 0.5, 0], ["Pt", "1d", 0.5, 0.5, 0.5], ["Pt", "2h", 0.5, 0.5, 0.2489], ["Pt", "4i", 0, 0.5, 0.1228], ["Pt", "4i", 0, 0.5, 0.3745], ["Ga", "1b", 0, 0, 0.5], ["Ga", "2g", 0, 0, 0.2502]], "relaxed_in": "r²SCAN", "starting_structure": "a calculated one from the Alexandria database"}, "values": {"magnetic_order": "ferromagnetic", "kind_of_order_is_decided_in_this_method": false, "net_moment_μB_per_formula_unit": 3.61, "magnetisation_T": 0.18, "site_moments_μB": {"Co": 2.41, "Pt1": 0.23, "Pt3": 0.08, "Pt4": 0.19, "Pt5": 0.04}, "spin_polarisation_at_fermi_level_percent": 10, "with_spin_orbit": {"sizes_of_spin_moments_μB": {"Co": 2.4, "Pt": {"from": 0.0, "to": 0.21}}, "net_spin_moment_μB_per_formula_unit": 3.36}, "without_it_on_the_same_k_points": {"sizes_of_spin_moments_μB": {"Co": 2.41, "Pt": {"from": 0.0, "to": 0.21}}, "net_spin_moment_μB_per_formula_unit": 3.38}, "list_of_orders": [{"order": "spins opposed in all of the Co–Co pairs at 3.90 Å and none at 15.62 Å", "energy_meV_per_magnetic_atom": -0.5}, {"order": "parallel spins", "energy_meV_per_magnetic_atom": 0}, {"order": "spins opposed in none of the Co–Co pairs at 3.90 Å and all at 15.62 Å", "energy_meV_per_magnetic_atom": 3.7}, {"order": "spins opposed in all of the Co–Co pairs at 3.90 Å and all at 15.62 Å", "energy_meV_per_magnetic_atom": 5.1}]}, "ground_state": {"method": "r²SCAN", "program": "dft", "energy_above_hull_meV_per_atom": 21}, "notes_on_the_results": {"notes": ["By their coarse meshes of k-points, the list's energies can be several meV off.", "The magnetic order is undecided, since the lowest states are too close to rank with confidence. One of them has opposed spins and no net moment, and the values are for another.", "This is the lowest state found from eight collinear starts. The list's distances and energies, per Co, are from rougher runs with fewer k-points, on the structure relaxed from parallel spins. With the full k-points, and relaxed only where that promised a gain, the best other state (spins opposed in none of the pairs at 3.90 Å and all at 15.62 Å) lies 0.9 meV per Co higher. The list leaves out further states, from +15.3 up."]}}